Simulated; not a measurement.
{"formula": "TlAsTeO6", "space_group": "P312", "property": "Bader charges", "method": {"name": "r²SCAN, with Bader's analysis of the density", "program": "our DFT code", "known_error": "In our tests on over 100 crystals, our DFT code's and VASP's mean charges of an element differed by 0.01 e in the median, and by about 0.3 e at most, in perchlorates, where our DFT code's match a calculation with all the electrons."}, "notes": ["A Bader charge is not an oxidation state: in a salt it's usually smaller, and in an alloy it also counts how the atoms share the space.", "Our own script averages the atoms' charges, and gives any maximum of the density on a bond between two like atoms of a non-metal or metalloid to those atoms.", "The values leave out spin–orbit coupling.", "The remaining notes are on the crystal's structure and ground state.", "The gap in r²SCAN is typically 20 to 30% too narrow, by our tests."], "structure": {"cell": {"a": 5.027, "c": 6.372}, "sites": [["Tl", "1a", 0, 0, 0], ["As", "1d", "1/3", "2/3", 0.5], ["Te", "1f", "2/3", "1/3", 0.5], ["O", "6l", 0.0132, 0.3887, 0.6669]], "relaxed_in": "r²SCAN", "starting_structure": "a calculated one from the Alexandria database"}, "values": {"mean_charges_e": {"Tl": 0.88, "As": 2.83, "Te": 3.39, "O": -1.18}, "mean_basin_volumes_Å3": {"Tl": 32.2, "As": 6.1, "Te": 8.9, "O": 14.8}}, "ground_state": {"method": "r²SCAN", "program": "our DFT code", "energy_above_hull_meV_per_atom": 0, "magnetic_order": "none"}, "notes_on_the_results": {"notes": ["The basins leave out 2% of the cell, where the density is under 0.001 electrons per bohr³."]}, "run_times": {"this_property": ["Our DFT code, r²SCAN single point with Bader charges (9 atoms, 294 k-points): 16 s on 4 vCPUs (Intel Xeon)."]}}